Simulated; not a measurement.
{"formula": "AlH3", "space_group": "R-3c", "property": "electric field gradients and quadrupole couplings", "method": {"name": "r²SCAN", "program": "dft", "known_error": "In our tests on 74 crystals, 83 quadrupole couplings of various elements lay typically 10% from the measured ones, and within 25% four times in five, though small ones can be far off."}, "notes": ["The gradients are for atoms at rest. Vzz is the tensor's principal value of largest size. A coupling is the size of eQVzz/h, for the isotope's tabulated quadrupole moment Q (Stone, IAEA, INDC(NDS)-0833, 2021).", "Our tests had no ²H.", "The remaining notes are on the crystal's structure and ground state.", "The gap in r²SCAN is typically 20 to 30% too narrow, by our tests."], "structure": {"cell": {"a": 4.434, "c": 11.761}, "sites": [["Al", "6b", 0, 0, 0], ["H", "18e", 0.3728, 0, 0.25]], "relaxed_in": "r²SCAN", "starting_structure": "a calculated one from the Materials Project"}, "values": {"sites": {"Al": {"Vzz_1e21_V_per_m2": -0.03, "asymmetry": 0.0, "Vzz_axis": "along c", "isotope": "27Al", "quadrupole_coupling_size_MHz": 0.108, "highest_NQR_line_MHz": 0.032}, "H": {"Vzz_1e21_V_per_m2": 1.34, "asymmetry": 0.14, "isotope": "2H", "quadrupole_coupling_size_MHz": 0.093, "highest_NQR_line_MHz": 0.073}}}, "ground_state": {"method": "r²SCAN", "program": "dft", "energy_above_hull_meV_per_atom": 0, "magnetic_order": "none"}, "notes_on_the_results": {"notes": ["By Löwdin's projections, Al's p orbital along the axis of Vzz holds 0.53 electrons, and the two across it 0.53 each on average. These counts move charge from anions to cations, so they compare only between sites with like neighbours, and to about 0.03 electron. In our tests an imbalance of under 0.2 electron followed the gradient poorly."]}, "run_times": {"this_property": ["r²SCAN single point with electric field gradients (8 atoms, 9×9×9 k-mesh): 2 s on 4 vCPUs (AMD EPYC).", "r²SCAN single point (8 atoms, 9×9×9 k-mesh): 3 s on 4 vCPUs (AMD EPYC).", "Together these used 20 vCPU-seconds."]}}